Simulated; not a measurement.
{"formula": "RbKRuO4", "space_group": "P2_1/m", "property": "Bader charges", "method": {"name": "r²SCAN, with Bader's analysis of the density", "program": "our DFT code", "known_error": "In our tests on over 100 crystals, our DFT code's and VASP's mean charges of an element differed by 0.01 e in the median, and by about 0.3 e at most, in perchlorates, where our DFT code's match a calculation with all the electrons."}, "notes": ["A Bader charge is not an oxidation state: in a salt it's usually smaller, and in an alloy it also counts how the atoms share the space.", "Our own script averages the atoms' charges, and gives any maximum of the density on a bond between two like atoms of a non-metal or metalloid to those atoms.", "The remaining notes are on the crystal's structure and ground state.", "r²SCAN can choose the wrong magnetic order, or give one to a crystal that really has none."], "caution": "The crystal's structure or ground state is in some doubt; see the notes after the results.", "structure": {"cell": {"a": 6.389, "b": 6.234, "c": 7.615, "beta": 109.21}, "sites": [["Rb", "2e", 0.2016, 0.25, 0.4351], ["K", "2e", 0.3077, 0.25, 0.9605], ["Ru", "2e", 0.7503, 0.25, 0.8081], ["O", "2e", 0.9066, 0.25, 0.0473], ["O", "2e", 0.9224, 0.25, 0.6673], ["O", "4f", 0.4342, 0.5274, 0.2421]], "relaxed_in": "r²SCAN", "starting_structure": "a calculated one from the Alexandria database"}, "values": {"mean_charges_e": {"Rb": 0.89, "K": 0.87, "Ru": 2.04, "O": -0.95}, "mean_basin_volumes_Å3": {"Rb": 27.1, "K": 20.0, "Ru": 12.6, "O": 19.3}}, "ground_state": {"method": "r²SCAN", "program": "our DFT code", "energy_above_hull_meV_per_atom": 40, "magnetic_order": "antiferromagnetic"}, "notes_on_the_results": {"notes": ["The basins leave out 4% of the cell, where the density is under 0.001 electrons per bohr³.", "The remaining notes are on the crystal's structure and ground state.", "Without a U, the gap in r²SCAN of a compound with moments on an open d shell can be several times too narrow.", "The ground state leaves out spin–orbit coupling, which is strong on Ru, and can change or remove the moments, and with them the order and any gap."]}, "run_times": {"this_property": ["Our DFT code, r²SCAN single point with Bader charges (28 atoms, 75 k-points, spin-polarised): 58 s on 16 vCPUs (Intel Xeon)."]}}